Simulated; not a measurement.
{"formula": "Y5MgCu4", "space_group": "P4/mmm", "property": "Bader charges", "method": {"name": "r²SCAN, with Bader's analysis of the density", "program": "our DFT code", "known_error": "In our tests on over 100 crystals, our DFT code's and VASP's mean charges of an element differed by 0.01 e in the median, and by about 0.3 e at most, in perchlorates, where our DFT code's match a calculation with all the electrons."}, "notes": ["Sites are numbered by element in the order of the structure's list, and are given only where an element's atoms differ by 0.05 e or more.", "A Bader charge is not an oxidation state: in a salt it's usually smaller, and in an alloy it also counts how the atoms share the space.", "Our own script averages the atoms' charges, and gives any maximum of the density on a bond between two like atoms of a non-metal or metalloid to those atoms.", "Electrons between the atoms, as in an electride, count as an atom's unless the density has a maximum there."], "structure": {"cell": {"a": 3.478, "c": 18.374}, "sites": [["Y", "1a", 0, 0, 0], ["Y", "2g", 0, 0, 0.1879], ["Y", "2g", 0, 0, 0.3737], ["Mg", "1d", 0.5, 0.5, 0.5], ["Cu", "2h", 0.5, 0.5, 0.0935], ["Cu", "2h", 0.5, 0.5, 0.2845]], "relaxed_in": "r²SCAN", "starting_structure": "a calculated one from the Alexandria database"}, "values": {"mean_charges_e": {"Y": 1.41, "Mg": -0.63, "Cu": -1.61}, "charges_of_unlike_sites_e": {"Y1": 1.51, "Y2": 1.51, "Y3": 1.26, "Cu1": -1.53, "Cu2": -1.69}, "mean_basin_volumes_Å3": {"Y": 18.1, "Mg": 29.1, "Cu": 25.7}}, "ground_state": {"method": "r²SCAN", "program": "our DFT code", "energy_above_hull_meV_per_atom": 22, "magnetic_order": "none"}, "run_times": {"this_property": ["Our DFT code, r²SCAN single point with Bader charges (10 atoms, 392 k-points): 27 s on 4 vCPUs (AMD EPYC)."]}}